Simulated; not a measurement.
{"subject": "Diffusion of B along the coincidence interface of Ir(111) with bcc Ta(110)", "series": ["Solutes and the host's own atoms diffusing along the coincidence interface of Ir(111) with bcc Ta(110), in which the moving element changes", "Diffusion of B along interfaces of Ir (fcc), in which the liner or cap changes"], "method": "Plane-wave PAW r²SCAN, at a cutoff of 570 eV, with no spin–orbit coupling, zero-point energy, tunnelling or entropy. The periodic cell has 112 sites and one defect, 8.2 Å from its images. Its size is fixed, as are the atoms at its second interface, 13.4 Å away through the Ir and 9.4 Å on the other side. The perfect crystal's cell has 108 sites, and meshes that are about as dense. A learned potential proposed the defect's forms and the hops between them, some of several atoms at once, from 4.5 Å into the Ir, where heights are negative, to 1.0 Å beyond the interface. The guest wasn't tried on the sites of the Ta or inside that, where it may lie lower. An optimiser of ours then relaxed on r²SCAN's forces the forms that might be lowest, and the forms and saddles of the lowest routes, aiming at 0.03 eV/Å, on 5 k-points and with a Gaussian smearing of 0.25 eV. Those runs had no spin. Hops in which atoms pass from site to site in a ring round the cell were left out. Each relaxed hop was traced from end to end, in steps that move no atom by more than about 1 Å, so a short one may have no points but its ends and its top. No frequencies were calculated. Each energy is a single point on 33 k-points, with a search for lower electronic states, extrapolated from a smearing of 0.15 eV. There the program solves a few k-points and interpolates to the rest, and the search's trials take a coarser mesh. The other methods are such single points on r²SCAN's deciding structures, on 33 k-points, scaled to their own volume of Ir: PBEsol (330 eV, lengths × 0.9959) and RPBE (330 eV, lengths × 1.011). Lengths, charges and moments are r²SCAN's. A route is a chain of hops that carries B on without end, at least partly along the named direction, and its migration barrier is its highest point over that defect's lowest form. Each activation energy counts from the lowest state in its own cell, so where the interface binds the mover it can have a higher one than the crystal and still carry more. An activation energy adds the cost of forming that defect from the lowest state of B in the same cell, with the host's atoms taken from or given to the perfect crystal. B was made to travel only as an interstitial.", "known_errors": "In random cases without a gap, a second search, twice as hard and on another potential, changed the easiest direction's value by 0.03 eV on average (2% of the mean value), and by over 0.1 eV in 4 of 32, and the other direction's by 0.02 eV on average (1% of the mean value), and by over 0.1 eV in 3 of 32. In tests, mostly of metals' grain boundaries, a new search in a cell of about twice the area changed the easiest direction's value by 0.15 eV on average (8% of the mean value), and by over 0.1 eV in 7 of 12, and the other direction's by 0.13 eV on average (6% of the mean value), and by over 0.1 eV in 3 of 11. One ordered boundary or interface at 0 K isn't a real one, which is more disordered and has many routes.", "lab_check": "This sort missed its lab check, of activation energies along wires' interfaces. Differences between liners or caps were off by 0.39 eV, or 128% of their measured size. Real liners and caps are often amorphous, and ours are crystals.", "clean_interface": {"method": "r²SCAN", "surface_cells_of_wire_and_partner": [6, 5], "angle_between_their_shortest_lattice_vectors_deg": 19.5, "wire_strain_percent": 0, "partner_principal_strains_percent": [0.8, -1.3], "wire_thickness_A": 13.4, "partner_thickness_A": 9.3, "wire_atoms_in_a_full_layer": 12, "wire_atoms_added_at_the_interface": 0, "wires_outer_layers": [{"atoms": 12, "spacing_from_the_partners_first_layer_A": 2.3}], "pairs_across_the_interface": {"Ir-Ta": {"shortest_A": 2.51, "within_3.73_A": {"pairs_per_nm2": 52.1, "mean_A": 3.0}}}, "work_of_separation_J_m2": 5.7, "work_of_parting_one_layer_within_the_wire_J_m2": 3.67, "found_by": "learned potentials' searches over translations and the number of the wire's atoms, with the lowest forms relaxed in r²SCAN. The orientation and termination were chosen, and the interface was kept sharp."}, "doubts": ["Some of these results are doubtful; see the notes after them."], "in_the_perfect_crystal": [{"defect": "B on a site", "searched": {"PET-MAD": {"starts": 5, "forms": 1}, "r²SCAN": {"forms": 1}}, "forms": [{"form": "A", "B": {"neighbours_A": {"Ir": [2.04, 2.04, 2.04, 2.05, 2.47]}, "next_atom_beyond_those_A": 3.06, "Voronoi_volume_A3": 12.5, "from_the_nearest_Ir_site_A": 1.39, "Bader_charge_e": 0.48}, "over_the_lowest_form_eV": {"r²SCAN": 0.0}}], "lowest_form_over_the_lowest_state_of_B_here_eV": {"r²SCAN": 0.61, "PBEsol": 0.79, "RPBE": 0.68}}, {"defect": "B as an interstitial", "searched": {"PET-MAD": {"starts": 23, "forms": 2, "paths": 8}, "r²SCAN": {"forms": 2, "paths": 1}}, "forms": [{"form": "A", "B": {"neighbours_A": {"Ir": [2.05, 2.05, 2.05, 2.05, 2.05, 2.05]}, "next_atom_beyond_those_A": 3.36, "Voronoi_volume_A3": 8.7, "Bader_charge_e": 0.39}, "over_the_lowest_form_eV": {"r²SCAN": 0.0}}, {"form": "B", "B": {"neighbours_A": {"Ir": [1.92, 1.93, 1.93, 1.93]}, "next_atom_beyond_those_A": 3.2, "Voronoi_volume_A3": 10.5, "Bader_charge_e": 1.04}, "over_the_lowest_form_eV": {"r²SCAN": 2.33}}], "lowest_form_over_the_lowest_state_of_B_here_eV": {"r²SCAN": 0.0, "PBEsol": 0.0, "RPBE": 0.0}, "main_hops": [{"hop": 1, "between_forms": ["A", "B"], "atoms_that_move_A": [["B", 1.66]], "B_at_the_top": {"neighbours_A": {"Ir": [1.89, 1.89, 1.89, 2.1]}, "next_atom_beyond_those_A": 2.86, "Voronoi_volume_A3": 10.2, "Bader_charge_e": 1.07}, "top_over_its_two_ends_eV": {"r²SCAN": [2.4, 0.07]}, "top_over_the_lowest_form_eV": {"r²SCAN": 2.4}}], "lowest_route_in_any_direction": {"hops_in_a_repeat": 2, "repeat_A": 2.72, "highest_hop": 1, "migration_barrier_eV": {"r²SCAN": 2.4, "PBEsol": 2.5, "RPBE": 2.26}}}], "at_the_interface": [{"defect": "B on a site", "searched": {"PET-MAD": {"starts": 28, "forms": 13}, "r²SCAN": {"forms": 4}}, "forms": [{"form": "A", "B": {"height_A": -1.71, "neighbours_A": {"Ir": [2.1, 2.18, 2.22, 2.28, 2.65, 2.69], "Ta": [2.44]}, "next_atom_beyond_those_A": 3.07, "Voronoi_volume_A3": 12.1, "from_the_nearest_Ir_site_A": 0.8, "Bader_charge_e": 0.08}, "over_the_lowest_form_eV": {"r²SCAN": 0.0}}, {"form": "B", "B": {"height_A": -1.7, "neighbours_A": {"Ir": [2.13, 2.18, 2.22, 2.38, 2.43, 2.46], "Ta": [2.56]}, "next_atom_beyond_those_A": 3.09, "Voronoi_volume_A3": 11.7, "from_the_nearest_Ir_site_A": 0.6, "Bader_charge_e": 0.12}, "over_the_lowest_form_eV": {"r²SCAN": 0.03}}], "lowest_form_over_the_lowest_state_of_B_here_eV": {"r²SCAN": 0.51, "PBEsol": 0.56, "RPBE": 0.54}}, {"defect": "B as an interstitial", "searched": {"PET-MAD": {"starts": 117, "forms": 31, "paths": 487}, "r²SCAN": {"forms": 13, "paths": 7, "further_tops_looked_at": 13}}, "forms": [{"form": "A", "B": {"height_A": -0.06, "neighbours_A": {"Ir": [2.0, 2.02, 2.11], "Ta": [2.21, 2.25, 2.3]}, "next_atom_beyond_those_A": 3.12, "Voronoi_volume_A3": 10.2, "Bader_charge_e": -0.31}, "over_the_lowest_form_eV": {"r²SCAN": 0.0}}, {"form": "B", "B": {"height_A": -2.22, "neighbours_A": {"Ir": [2.06, 2.07, 2.08, 2.08, 2.08, 2.11]}, "next_atom_beyond_those_A": 3.25, "Voronoi_volume_A3": 9.0, "Bader_charge_e": 0.3}, "over_the_lowest_form_eV": {"r²SCAN": 0.1}}, {"form": "C", "B": {"height_A": 0.07, "neighbours_A": {"Ir": [1.99, 2.08, 2.2], "Ta": [2.15, 2.27, 2.35]}, "next_atom_beyond_those_A": 2.76, "Voronoi_volume_A3": 10.3, "Bader_charge_e": -0.48}, "over_the_lowest_form_eV": {"r²SCAN": 0.12}}, {"form": "D", "B": {"height_A": 0.05, "neighbours_A": {"Ir": [2.04, 2.09, 2.09], "Ta": [2.19, 2.24, 2.32]}, "next_atom_beyond_those_A": 2.77, "Voronoi_volume_A3": 10.1, "Bader_charge_e": -0.52}, "over_the_lowest_form_eV": {"r²SCAN": 0.25}}, {"form": "E", "B": {"height_A": 1.2, "neighbours_A": {"Ta": [2.1, 2.13, 2.22, 2.22, 2.26], "Ir": [2.2]}, "next_atom_beyond_those_A": 3.24, "Voronoi_volume_A3": 10.6, "Bader_charge_e": -1.35}, "over_the_lowest_form_eV": {"r²SCAN": 0.36}}, {"form": "F", "B": {"height_A": 1.19, "neighbours_A": {"Ta": [2.1, 2.14, 2.22, 2.23, 2.27], "Ir": [2.21]}, "next_atom_beyond_those_A": 3.24, "Voronoi_volume_A3": 10.6, "Bader_charge_e": -1.34}, "over_the_lowest_form_eV": {"r²SCAN": 0.37}}, {"form": "G", "B": {"height_A": 0.12, "neighbours_A": {"Ir": [1.96, 2.12, 2.26], "Ta": [2.11, 2.32, 2.45, 2.52]}, "next_atom_beyond_those_A": 3.07, "Voronoi_volume_A3": 10.2, "Bader_charge_e": -0.48}, "over_the_lowest_form_eV": {"r²SCAN": 0.51}}, {"form": "H", "B": {"height_A": -0.1, "neighbours_A": {"Ir": [1.96, 2.05, 2.1], "Ta": [2.14, 2.33, 2.33]}, "next_atom_beyond_those_A": 3.18, "Voronoi_volume_A3": 10.3, "Bader_charge_e": -0.22}, "over_the_lowest_form_eV": {"r²SCAN": 0.78}}], "lowest_form_over_the_lowest_state_of_B_here_eV": {"r²SCAN": 0.0, "PBEsol": 0.0, "RPBE": 0.0}, "main_hops": [{"hop": 1, "between_forms": ["H", "G"], "atoms_that_move_A": [["B", 1.31]], "B_at_the_top": {"height_A": 0.01, "neighbours_A": {"Ir": [1.93, 2.03], "Ta": [2.22, 2.25, 2.26]}, "next_atom_beyond_those_A": 2.6, "Voronoi_volume_A3": 10.5, "Bader_charge_e": -0.27}, "top_over_its_two_ends_eV": {"r²SCAN": [0.27, 0.54]}, "top_over_the_lowest_form_eV": {"r²SCAN": 1.05}}, {"hop": 2, "between_forms": ["F", "E"], "atoms_that_move_A": [["B", 2.8]], "B_at_the_top": {"height_A": 1.78, "neighbours_A": {"Ta": [2.09, 2.12, 2.12, 2.15]}, "next_atom_beyond_those_A": 2.56, "Voronoi_volume_A3": 11.8, "Bader_charge_e": -1.45}, "top_over_its_two_ends_eV": {"r²SCAN": [0.7, 0.71]}, "top_over_the_lowest_form_eV": {"r²SCAN": 1.07}}, {"hop": 3, "between_forms": ["F", "C"], "atoms_that_move_A": [["B", 3.41]], "B_at_the_top": {"height_A": 2.22, "neighbours_A": {"Ta": [2.11, 2.12, 2.14, 2.15]}, "next_atom_beyond_those_A": 2.9, "Voronoi_volume_A3": 12.1, "Bader_charge_e": -1.58}, "top_over_its_two_ends_eV": {"r²SCAN": [0.77, 1.02]}, "top_over_the_lowest_form_eV": {"r²SCAN": 1.14}}, {"hop": 4, "between_forms": ["H", "D"], "atoms_that_move_A": [["B", 1.93]], "B_at_the_top": {"height_A": -0.09, "neighbours_A": {"Ir": [1.97, 2.01, 2.1], "Ta": [2.12, 2.2]}, "next_atom_beyond_those_A": 2.94, "Voronoi_volume_A3": 10.5, "Bader_charge_e": -0.13}, "top_over_its_two_ends_eV": {"r²SCAN": [0.49, 1.02]}, "top_over_the_lowest_form_eV": {"r²SCAN": 1.27}}], "lowest_route_along_[-101]": {"hops_in_a_repeat": 7, "repeat_A": {"[-101]": 6.8, "[1-21]": 7.06}, "highest_hop": 4, "migration_barrier_eV": {"r²SCAN": 1.27, "PBEsol": 1.26, "RPBE": 1.19}}, "lowest_route_along_[1-21]": {"hops_in_a_repeat": 7, "repeat_A": {"[-101]": 6.8, "[1-21]": 7.06}, "highest_hop": 4, "migration_barrier_eV": {"r²SCAN": 1.27, "PBEsol": 1.26, "RPBE": 1.19}}}], "result": {"in the perfect crystal": {"carried_in_r²SCAN_by": "B as an interstitial", "activation_energy_eV": {"r²SCAN": 2.4, "PBEsol": 2.5, "RPBE": 2.26}}, "along [-101]": {"carried_in_r²SCAN_by": "B as an interstitial", "activation_energy_eV": {"r²SCAN": 1.27, "PBEsol": 1.26, "RPBE": 1.19}}, "along [1-21]": {"carried_in_r²SCAN_by": "B as an interstitial", "activation_energy_eV": {"r²SCAN": 1.27, "PBEsol": 1.26, "RPBE": 1.19}}, "segregation_energy_eV_negative_if_bound": {"r²SCAN": -0.62, "PBEsol": -0.76, "RPBE": -0.56}, "easiest_top_over_the_lowest_state_in_the_perfect_crystal_eV": {"r²SCAN": 0.65, "PBEsol": 0.5, "RPBE": 0.63}, "easiest_direction_less_the_perfect_crystal_eV": {"r²SCAN": -1.13, "PBEsol": -1.24, "RPBE": -1.07}, "agreement": "The methods agree on the sign. In r²SCAN, PBEsol and RPBE the activation energy is lower along the interface. They span 0.17 eV, or 14% of the largest.", "with_the_segregation_energy_counted": {"about": "That difference plus the segregation energy is the change in the activation energy of the flux of B, while it's dilute and in equilibrium with the perfect crystal. A strongly bound one soon fills its sites, and then gains less.", "easiest_direction_less_the_perfect_crystal_eV": {"r²SCAN": -1.75, "PBEsol": -2.0, "RPBE": -1.63}, "agreement": "The methods agree on the sign. In r²SCAN, PBEsol and RPBE that flux has a lower activation energy along the interface. They span 0.37 eV, or 19% of the largest."}, "log10_rates": {"about": "The common logarithm of (kT/h) exp(−E/kT), per second, with that activation energy as E. The prefactor is assumed, and entropies and correlation are left out, so it may be off by a few powers of ten.", "at_100_C": {"easiest direction": {"r²SCAN": -4.3, "PBEsol": -4.1, "RPBE": -3.2, "spread": 1.1}, "perfect crystal": {"r²SCAN": -19.5, "PBEsol": -20.9, "RPBE": -17.6, "spread": 3.3}}, "at_400_C": {"easiest direction": {"r²SCAN": 3.6, "PBEsol": 3.7, "RPBE": 4.2, "spread": 0.6}, "perfect crystal": {"r²SCAN": -4.8, "PBEsol": -5.6, "RPBE": -3.8, "spread": 1.8}}}}, "structures": {"of": "B as an interstitial, at the interface, relaxed in r²SCAN", "cell_A": [[-4.078, 7.0634, 0.0], [-6.7967, -7.0634, 0.0], [-0.947, -0.6161, 22.7645]], "interface_at_z_A": 11.38, "symbols": "Ir Ir Ir Ir Ir Ir Ta Ta Ta Ta Ta Ir Ir Ir Ir Ir Ir Ta Ta Ta Ta Ta Ir Ir Ir Ir Ir Ir Ir Ir Ir Ir Ir Ir Ir Ir Ir Ir Ir Ir Ir Ir Ir Ir Ir Ir Ir Ir Ir Ir Ir Ir Ta Ta Ta Ta Ta Ta Ta Ta Ta Ta Ta Ta Ta Ta Ta Ir Ir Ir Ir Ir Ir Ir Ir Ir Ir Ir Ir Ir Ir Ir Ir Ir Ir Ir Ir Ir Ir Ir Ir Ir Ir Ir Ir Ir Ir Ta Ta Ta Ta Ta Ta Ta Ta Ta Ta Ta Ta Ta Ta Ta B", "lowest_form_A": [[-5.72, 2.32, 21.83], [-1.53, 4.69, 21.83], [-4.34, 0.01, 21.92], [-4.2, 4.62, 21.78], [-1.58, -0.14, 21.87], [-2.92, 2.25, 21.82], [0.22, 5.04, 19.52], [-2.15, 3.56, 19.55], [-4.52, 2.13, 19.56], [-1.58, 0.84, 19.54], [-2.64, 6.32, 19.55], [-0.28, 2.32, 21.83], [3.91, 4.69, 21.83], [1.1, 0.01, 21.92], [1.24, 4.62, 21.78], [3.85, -0.14, 21.87], [2.52, 2.25, 21.82], [5.66, 5.04, 19.52], [3.28, 3.56, 19.55], [0.91, 2.13, 19.56], [3.86, 0.84, 19.54], [2.8, 6.32, 19.55], [-3.37, 2.14, 1.35], [0.74, 4.47, 1.3], [-0.66, 6.83, 1.34], [-1.96, 4.44, 1.33], [-3.34, 6.8, 1.33], [-0.64, 2.09, 1.34], [-1.99, 1.31, 3.54], [-3.34, 3.68, 3.54], [0.73, 6.02, 3.53], [-0.62, 3.66, 3.55], [-1.98, 6.02, 3.53], [-4.71, 1.31, 3.54], [-0.64, 0.52, 5.76], [-1.98, 2.87, 5.76], [-3.34, 5.23, 5.74], [-4.69, 2.86, 5.75], [-0.63, 5.23, 5.75], [-3.35, 0.51, 5.76], [-4.73, -0.26, 7.97], [-0.63, 2.09, 7.99], [-2.0, 4.44, 7.97], [-3.32, 2.05, 7.95], [-4.67, 4.43, 7.93], [-0.64, 6.78, 7.99], [-2.07, 5.99, 10.24], [-4.7, 1.31, 10.3], [-0.62, 3.72, 10.2], [-1.92, 1.23, 10.36], [-3.3, 3.57, 10.19], [0.71, 5.96, 10.27], [-5.56, 0.18, 12.56], [-1.1, 5.75, 12.56], [-3.62, 4.48, 12.54], [-0.64, 2.88, 12.56], [-3.14, 1.61, 12.58], [-2.64, 6.48, 14.91], [0.3, 5.07, 14.93], [-2.13, 3.66, 14.88], [-4.57, 2.23, 14.93], [-1.57, 0.84, 14.92], [-1.19, 5.74, 17.2], [-3.64, 4.32, 17.19], [-0.62, 2.9, 17.2], [-3.08, 1.5, 17.21], [-5.52, 0.08, 17.24], [2.07, 2.14, 1.35], [6.18, 4.47, 1.31], [4.78, 6.83, 1.35], [3.48, 4.44, 1.33], [2.1, 6.8, 1.33], [4.81, 2.09, 1.34], [3.44, 1.31, 3.54], [2.1, 3.68, 3.55], [6.17, 6.02, 3.54], [4.82, 3.66, 3.55], [3.45, 6.02, 3.54], [0.73, 1.31, 3.54], [4.8, 0.51, 5.74], [3.46, 2.86, 5.74], [2.09, 5.24, 5.74], [0.74, 2.87, 5.75], [4.82, 5.23, 5.75], [2.09, 0.5, 5.75], [0.71, -0.26, 7.96], [4.81, 2.07, 7.93], [3.44, 4.44, 7.92], [2.11, 2.05, 7.94], [0.75, 4.42, 7.94], [4.8, 6.78, 8.0], [3.41, 6.02, 10.18], [0.73, 1.29, 10.24], [4.9, 3.6, 10.05], [3.54, 1.24, 10.32], [2.03, 3.55, 10.11], [6.16, 5.95, 10.27], [-0.02, 0.18, 12.55], [4.39, 5.86, 12.61], [1.72, 4.49, 12.62], [4.86, 2.9, 12.6], [2.33, 1.63, 12.54], [2.78, 6.48, 14.91], [5.77, 5.06, 14.92], [3.3, 3.66, 14.93], [0.87, 2.25, 14.9], [3.84, 0.84, 14.92], [4.26, 5.74, 17.2], [1.8, 4.32, 17.2], [4.82, 2.91, 17.22], [2.36, 1.5, 17.21], [-0.08, 0.08, 17.23], [3.5, 4.25, 11.32]], "top_of_the_easiest_route_A": [[-5.72, 2.32, 21.83], [-1.53, 4.69, 21.83], [-4.34, 0.01, 21.92], [-4.2, 4.62, 21.78], [-1.58, -0.14, 21.87], [-2.92, 2.25, 21.82], [0.22, 5.04, 19.52], [-2.15, 3.56, 19.55], [-4.52, 2.13, 19.56], [-1.58, 0.84, 19.54], [-2.64, 6.32, 19.55], [-0.28, 2.32, 21.83], [3.91, 4.69, 21.83], [1.1, 0.01, 21.92], [1.24, 4.62, 21.78], [3.85, -0.14, 21.87], [2.52, 2.25, 21.82], [5.66, 5.04, 19.52], [3.28, 3.56, 19.55], [0.91, 2.13, 19.56], [3.86, 0.84, 19.54], [2.8, 6.32, 19.55], [-3.36, 2.13, 1.35], [0.75, 4.46, 1.3], [-0.65, 6.82, 1.35], [-1.96, 4.43, 1.33], [-3.34, 6.79, 1.33], [-0.63, 2.08, 1.33], [-1.99, 1.3, 3.54], [-3.33, 3.66, 3.54], [0.74, 6.0, 3.54], [-0.6, 3.65, 3.52], [-1.98, 6.0, 3.54], [-4.7, 1.29, 3.53], [-0.63, 0.5, 5.75], [-1.96, 2.86, 5.73], [-3.34, 5.21, 5.75], [-4.68, 2.85, 5.74], [-0.62, 5.2, 5.74], [-3.33, 0.48, 5.74], [-4.71, -0.32, 7.9], [-0.61, 2.06, 7.97], [-1.98, 4.41, 7.94], [-3.3, 2.04, 7.9], [-4.67, 4.38, 7.96], [-0.63, 6.73, 7.97], [-2.07, 5.94, 10.22], [-4.56, 1.17, 10.06], [-0.62, 3.69, 10.16], [-1.89, 1.21, 10.36], [-3.28, 3.54, 10.18], [0.74, 5.91, 10.29], [-5.58, 0.25, 12.57], [-1.06, 5.76, 12.52], [-3.68, 4.51, 12.51], [-0.62, 2.9, 12.54], [-3.2, 1.69, 12.54], [-2.64, 6.5, 14.88], [0.32, 5.09, 14.88], [-2.13, 3.7, 14.85], [-4.56, 2.29, 14.98], [-1.6, 0.9, 14.9], [-1.18, 5.76, 17.19], [-3.63, 4.35, 17.2], [-0.63, 2.91, 17.19], [-3.08, 1.53, 17.22], [-5.52, 0.11, 17.24], [2.07, 2.13, 1.35], [6.19, 4.46, 1.31], [4.79, 6.82, 1.34], [3.48, 4.43, 1.33], [2.1, 6.79, 1.33], [4.81, 2.08, 1.33], [3.45, 1.3, 3.53], [2.1, 3.66, 3.53], [6.17, 6.0, 3.54], [4.83, 3.65, 3.54], [3.46, 5.99, 3.53], [0.74, 1.29, 3.54], [4.81, 0.49, 5.74], [3.46, 2.85, 5.74], [2.11, 5.19, 5.73], [0.74, 2.84, 5.74], [4.82, 5.2, 5.76], [2.1, 0.48, 5.75], [0.71, -0.28, 7.96], [4.84, 2.05, 7.93], [3.47, 4.39, 7.97], [2.13, 2.02, 7.93], [0.77, 4.38, 7.94], [4.81, 6.75, 7.98], [3.38, 5.92, 10.2], [0.76, 1.29, 10.23], [4.84, 3.7, 10.21], [3.48, 1.17, 10.18], [2.11, 3.56, 10.19], [6.17, 5.94, 10.25], [-0.03, 0.21, 12.53], [4.33, 5.95, 12.54], [1.82, 4.52, 12.53], [4.64, 3.2, 13.0], [2.33, 1.64, 12.52], [2.76, 6.57, 14.9], [5.77, 5.15, 14.92], [3.19, 3.74, 15.05], [0.86, 2.25, 14.88], [3.83, 0.87, 14.94], [4.26, 5.79, 17.21], [1.77, 4.36, 17.22], [4.82, 2.93, 17.26], [2.35, 1.51, 17.22], [-0.08, 0.09, 17.22], [5.04, 2.02, 11.29]]}, "notes_on_the_results": {"doubts": ["For B as an interstitial, at the interface: it probably lies lower just beyond the searched zone, so it may not stay at the interface."]}, "run_times": ["search for forms and paths on the learned potential PET-MAD, 18 runs (108 to 113 atoms): 2 to 649 s each on 8 vCPUs (AMD EPYC, Intel Xeon).", "search for forms and paths on the learned potential PET-MAD (113 atoms): 3,867 s on 16 vCPUs (Intel Xeon).", "force constants on the learned potential PET-MAD, from which DFT's optimiser starts, 13 runs (112 to 113 atoms): 31 to 96 s each on 8 vCPUs (AMD EPYC, Intel Xeon).", "r²SCAN relaxations of forms, paths and saddles in the DFT code, 16 runs (112 to 113 atoms): 16 to 197 s each on one H100.", "r²SCAN single point, with a search for lower electronic states, in the DFT code, 17 runs (109 to 113 atoms): 42 to 60 s each on one H100.", "PBEsol stresses of the perfect crystal, for its lattice, in the DFT code (1 atoms): 5 s on 16 vCPUs (AMD EPYC).", "PBEsol single point, with a search for lower electronic states, in the DFT code, 9 runs (108 to 113 atoms): 189 to 1,294 s each on 8 vCPUs (AMD EPYC, AMD EPYC 9755, Intel Xeon).", "RPBE stresses of the perfect crystal, for its lattice, in the DFT code (1 atoms): 5 s on 16 vCPUs (AMD EPYC).", "RPBE single point, with a search for lower electronic states, in the DFT code, 9 runs (108 to 113 atoms): 189 to 1,351 s each on 8 vCPUs (AMD EPYC, AMD EPYC 9755, Intel Xeon).", "r²SCAN single point, with a search for lower electronic states, in the DFT code, 2 runs (108 to 112 atoms): 44 to 49 s each on one H200.", "r²SCAN relaxations of forms, paths and saddles in the DFT code, 4 runs (108 to 109 atoms): 287 to 868 s each on 8 vCPUs (AMD EPYC, Intel Xeon).", "r²SCAN single point, with a search for lower electronic states, in the DFT code (108 atoms): 1,091 s on 16 vCPUs (Intel Xeon)."]}